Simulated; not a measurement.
{"formula": "Y3Au4Ga4", "space_group": "Immm", "property": "orbital make-up of the electronic states", "method": {"name": "r²SCAN, with Löwdin's projections of the states", "program": "our DFT code", "known_error": "In our tests on 61 crystals, our DFT code and VASP agreed within 0.05 eV on a centre and 1 point on a share nine times in ten, but another choice of orbitals often changes a share by 10 to 60% of itself, and typically moves a centre by 0.1 eV, or by 0.3 for an early metal's d and 0.7 for a metal's p."}, "notes": ["Our DFT code projects the states on free atoms' orbitals, made orthogonal by Löwdin's method, and our own script averages over energy, so counts and shares are approximate.", "A shell's centre is the mean energy of the middle 80% of its filled states, over all its element's atoms, and its marks are the means around their 10% and 90% points. Its count includes its share of the bonds, so a formally empty shell has one too.", "Energies are from the Fermi level, and states are counted down to −12 eV, or −17 for Y 4d, Ga 4s and Ga 4p. A shell may have gaps between its marks, so its centre is a mean and needn't be a level. Weight in a distant band can pull a mark far out, and the centre too.", "Densities of states are of both spins, and are converged to about 5%, except beside narrow peaks and in dips. Those at the Fermi level are averaged over about 0.1 eV, so beside a steep edge they take in its tail.", "The rest of the states lies in shells that aren't named, such as most elements' outer s, or in no orbital, as between the atoms. Most metals' empty p shells aren't projected on, so their neighbours' counts and shares take in part of that weight.", "The d shell of Y is wide enough to take in part of the neighbours' states, so its weight in the filled states and at the Fermi level can be too high.", "These states are calculated without spin–orbit coupling, which would split Au 5d."], "values": {"filled_shells": {"Y 4d": {"electrons_per_atom": 2.0, "centre_eV": -2.7, "lower_mark_eV": -6.8, "upper_mark_eV": -0.3}, "Au 5d": {"electrons_per_atom": 9.5, "centre_eV": -5.29, "lower_mark_eV": -6.3, "upper_mark_eV": -3.9}, "Ga 4s": {"electrons_per_atom": 1.2, "centre_eV": -6.65, "lower_mark_eV": -9.5, "upper_mark_eV": -1.9}, "Ga 4p": {"electrons_per_atom": 2.4, "centre_eV": -3.17, "lower_mark_eV": -7.3, "upper_mark_eV": -0.5}}, "states_at_the_fermi_level_per_eV_per_atom": 0.39, "mean_states_per_eV_per_atom_in_ranges_from_the_fermi_level": {"−1.5 to 0 eV": 0.46, "−0.3 to 0 eV": 0.42, "0 to 0.3 eV": 0.39, "0 to 1.5 eV": 0.44}, "shares_at_the_fermi_level_percent": {"Y 4d": 42, "Ga 4p": 33, "Au 5d": 8, "Ga 4s": 5, "the rest": 13}, "states_at_the_fermi_level_per_eV_per_atom_of_its_element": {"Y 4d": 0.6, "Au 5d": 0.081, "Ga 4s": 0.053, "Ga 4p": 0.35}}, "structure": {"cell": {"a": 3.665, "b": 4.389, "c": 27.785}, "sites": [["Y", "2a", 0, 0, 0], ["Y", "4j", 0.5, 0, 0.3571], ["Au", "4i", 0, 0, 0.4504], ["Au", "4j", 0.5, 0, 0.1877], ["Ga", "4i", 0, 0, 0.2573], ["Ga", "4j", 0.5, 0, 0.0952]], "relaxed_in": "r²SCAN", "starting_structure": "a calculated one from the Alexandria database"}, "ground_state": {"method": "r²SCAN", "program": "our DFT code", "energy_above_hull_meV_per_atom": 31, "magnetic_order": "none"}, "notes_on_the_results": {"notes": ["Within 1.5 eV of the Fermi level the density of states, per eV and atom and averaged over about 0.1 eV, is highest (0.50) at −0.70 eV. Within 1.5 eV of the Fermi level it is lowest (0.38) at +0.10 eV."]}, "run_times": {"this_property": ["Our DFT code, r²SCAN single point with density of states (11 atoms, 10×10×10 k-mesh, 18×18×18 k-mesh for the density of states): 98 s on 16 vCPUs (AMD EPYC)."]}}